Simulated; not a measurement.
{"formula": "BaIr2In9", "space_group": "P6/mmm", "property": "relaxed structure and formation energy", "method": {"name": "r²SCAN", "program": "dft", "known_error": "On alloys and other crystals with few anions or none in our tests, it missed measured formation enthalpies by 0.05 eV per atom and volumes by 1.5% on average. Its competing phases and elements may have used one too. Put on one zero, their energies agreed within 0.13 meV per atom in nine of ten, but about one magnetic run in fifty ended in another state."}, "notes": ["A learned potential took the relaxation's first steps, and DFT finished it. No distortion of lower symmetry was looked for, except any that an order of spins or orbitals brings, so the crystal may be unstable against one.", "The values with spin–orbit coupling rest on a further run, with no atom moved. All the others leave it out.", "The hull is built from a list of measured and predicted phases of these elements, in the same method. Most of those were relaxed by a learned potential and then loosely by DFT, which in a few left the potential's cell as it was.", "In our tests the cohesive energies of 22 transition metals missed by 0.4 eV per atom on average, and a compound carries its elements' errors in proportion.", "The states at the Fermi level are averaged over about 0.1 eV.", "A label such as In1 counts that element's sites, in the structure's order.", "The formation energy is relative to bcc Ba, fcc Ir and tetragonal In.", "Our list of phases has no other structure of this formula, so none was compared."], "structure": {"cell": {"a": 8.92, "c": 4.33}, "sites": [["Ba", "1a", 0, 0, 0], ["Ir", "2c", "1/3", "2/3", 0], ["In", "3f", 0.5, 0, 0], ["In", "6m", 0.2075, 0.415, 0.5]], "relaxed_in": "r²SCAN", "before_relaxation": {"source": "a measured one from the Crystallography Open Database", "space_group": "P6/mmm", "cell": {"a": 8.855, "c": 4.27}, "sites": [["Ba", "1a", 0, 0, 0], ["Ir", "2c", "1/3", "2/3", 0], ["In", "3f", 0.5, 0, 0], ["In", "6m", 0.207, 0.414, 0.5]]}}, "values": {"formation_energy_eV_per_atom": -0.395, "energy_above_hull_meV_per_atom": 0, "cohesive_energy_eV_per_atom": 3.55, "band_gap_eV": 0.0, "states_at_fermi_level_per_eV_per_atom": 0.16, "unenhanced_sommerfeld_coefficient_mJ_per_K2_per_mol_of_atoms": 0.37, "density_g_per_cm3": 8.65, "volume_Å3_per_atom": 24.86, "magnetic_order": "none", "formation_energy_with_spin_orbit_eV_per_atom": -0.392, "band_gap_with_spin_orbit_eV": 0.0, "states_at_fermi_level_with_spin_orbit_per_eV_per_atom": 0.16, "dimensions_of_bonding": 3, "is_polar": false, "nearest_neighbours_Å": {"Ir–In": 2.57, "Ba–In": 3.87}, "neighbours": {"Ba": "12 In at 3.87 Å and 2 Ba at 4.33 Å", "Ir": "9 In (3 at 2.57 and 6 at 2.91 Å) [tricapped trigonal prism]", "In1": "2 Ir at 2.57 Å (180° apart) and 8 In at 3.18 Å", "In2": "2 Ir at 2.91 Å, 8 In (4 at 3.18, 2 at 3.21 and 2 at 3.37 Å) and 2 Ba at 3.87 Å"}, "lowest_mixture_of_other_formulas": [{"formula": "BaIr2In8", "space_group": "Pbam", "share_of_atoms": 0.458, "formation_energy_eV_per_atom": -0.401, "structure_is_by_analogy": true}, {"formula": "IrIn3", "space_group": "Pnma", "share_of_atoms": 0.333, "formation_energy_eV_per_atom": -0.269, "structure_is_from": "the Materials Project"}, {"formula": "BaIn4", "space_group": "I4/mmm", "share_of_atoms": 0.208, "formation_energy_eV_per_atom": -0.513, "structure_is_from": "the Materials Project"}], "energy_above_that_mixture_meV_per_atom": -14}, "measured": ["Measured at an unlisted temperature: a = 8.855 Å and c = 4.270 Å (Calta et al., Inorganic Chemistry, 2015; COD 4344068). The relaxed volume is 2.9% larger. In the measured cell, the relaxed fractional coordinates put every atom within 0.01 Å of its measured place.", "Measured: volume 24.16 Å³/atom (293 K, diffraction)."], "notes_on_the_results": {"notes": ["The relaxed crystal is itself among the listed phases, one from the Materials Project, and the Materials Project or the COD lists a sample in its space group.", "No moments survive from a start with parallel spins."]}, "run_times": {"relaxation_and_ground_state": ["r²SCAN single point, 4 runs (12 atoms): from 11 s (128 k-points, light settings) to 24 s (432 k-points) on 4 vCPUs (AMD EPYC), summing to 63 s.", "r²SCAN relaxation (12 atoms, 225 k-points, 5 steps): 11 s on 16 vCPUs (AMD EPYC).", "r²SCAN single point with band energies (12 atoms, 225 k-points, bands at 98 k-points): 15 s on 16 vCPUs (AMD EPYC).", "r²SCAN single point with density of states (12 atoms, 112 k-points, 896-point k-mesh for the density of states): 11 s on 16 vCPUs (AMD EPYC).", "r²SCAN+SOC single point with density of states (12 atoms, 112 k-points, 896-point k-mesh for the density of states): 45 s on 16 vCPUs (AMD EPYC).", "Together these used 26 vCPU-minutes."]}}